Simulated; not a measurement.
{"conductor": "Mo (bcc)", "grain_boundary": "asymmetric 35.4° boundary (1 -4 1)/(-11 -4 5) (Σ27)", "guest": "C", "series": ["One C atom in each repeat of the asymmetric 35.4° boundary (1 -4 1)/(-11 -4 5) (Σ27) of Mo (bcc)"], "method_of_the_energies": "Plane-wave PAW DFT in our DFT code, at 0 K, without vibrations or spin–orbit coupling. The periodic cell has 250 atoms, and two boundaries about 16 Å apart, which an inversion makes alike. r²SCAN relaxed its atoms (to 0.015 eV/Å, on a coarser mesh, and without the program's test for saddles) and its third vector. The energies are single points on a mesh of 16 k-points in the whole zone, in a single layer along the normal, with a Gaussian smearing of 0.15 eV extrapolated to none, and with the search for lower electronic states on. Those in PBEsol and RPBE are on r²SCAN's structures, scaled evenly to each method's own bulk volume. The plane waves fade out smoothly around 540 eV in r²SCAN, 510 eV in PBEsol and 510 eV in RPBE. The segregation energy is the cost of moving the guest to the boundary from the perfect crystal, so a negative one favours the boundary. In the perfect crystal the guest has the lowest of 2 forms that r²SCAN relaxed, in holes that a learned potential proposed or in an atom's place. That cell is fixed, and has 144 sites and 64 k-points. Any of the host's atoms that are gained or lost count at the bulk's energy. The clean boundary has the same cutoffs and k-points.", "method_of_the_resistance": "Landauer transmission at zero bias between two semi-infinite perfect crystals, from plane-wave PAW DFT in our DFT code, in r²SCAN, PBEsol and LAK (the meta-GGA of Lebeda, Aschebrock and Kümmel), all on one structure. The junction's potential comes from a slab of 367 atoms, with about 15 Å or more of each crystal, k-points that span 38 Å or more, a Gaussian smearing of 0.1 eV and no search for lower electronic states. Each crystal's potential comes from a bulk run of its own. The plane waves fade out smoothly around 540 eV in r²SCAN, 510 eV in PBEsol and 570 eV in LAK. The conductance per area, G, is averaged over the electrons' energies at 300 K, with the atoms at rest, and is summed over 42 inequivalent k-points in r²SCAN, on a fixed mesh of 10×8. With G₁ and G₂ the perfect crystals' ballistic conductances, the specific resistance is 1/G − (1/G₁ + 1/G₂)/2, a formula that takes the arriving electrons' directions to be randomised. 1 fΩ m² is 10⁻¹⁵ Ω m². The junction is one boundary of the periodic cell, cut midway to the next on each side, and not relaxed again. The program's second, refined self-consistent run was left out.", "structure_found_by": "The clean boundary is the lowest that r²SCAN relaxed after a search on learned potentials. The learned potential PET-MAD relaxed one C atom in each of 211 of the boundary's holes, which gave 67 unlike sites that lie within 4 Å of its plane and beside a disturbed atom. This series takes that potential's three lowest, and others spread evenly over its ranks. This one was number 36 from the lowest, and r²SCAN relaxed it, with no annealing. The guests repeat with the cell.", "tests": "For three lone O and C atoms at such boundaries in Ru and Cu, finer meshes at the boundary changed the segregation energy by at most 0.025 eV (2.5%). A finer sum over k-points, with 15 Å of each crystal in place of 11, changed the added resistance by at most 3% of itself. Thicker grains weren't tested with a guest. Without one, grains about 1.7 times as thick changed the resistance by 7% in MoSi2, by 4% in Cu and by under 2% in seven other conductors. On 15 ordered grain boundaries in 11 conductors, 25 Å of each crystal in the slab changed the resistance by at most 0.5%. As a second code, SIESTA with TBtrans repeated 21 of our smaller general boundaries and faults in PBEsol, on the same structures and by the same formula. Of those, 9 had guests, and all were drawn at random. Our DFT code's whole resistance differed from SIESTA's by a median 0.9%, and by at most 19%.", "lab_check": "We found no usable measurement of what a known amount of an impurity adds to a boundary's resistance. On elemental metals' clean boundaries this method missed its lab check, as in earlier studies, since real polycrystals resisted up to several times as much. These energies haven't been compared with measurements.", "geometry": {"chosen": "At random, from the boundaries with unlike planes on the two sides that fit a small periodic cell, are turned by over 15° and lie over 10° from a symmetric one, leaving out those near Σ3 to Σ11. It stands for a general boundary, but isn't a draw from a real film's.", "lower grain": {"plane": "(1 -4 1)", "along_x": "[-1 -1 -3]"}, "upper grain": {"plane": "(-11 -4 5)", "along_x": "[-1 -1 -3]"}, "disorientation_deg": 35.4, "that_smallest_equivalent_rotation's_axis_from_the_boundary's_normal_deg": 18, "sigma": 27, "largest_strain_of_either_grain_in_the_plane_percent": 0.0, "r²SCAN_lattice_constants_A": [3.151, 3.151, 3.151]}, "guests_per_nm2": 0.79, "segregation_energy_eV": {"r²SCAN": -0.98, "PBEsol": -1.03, "RPBE": -0.93}, "resistance": {"r²SCAN": {"specific_resistance_fOhm_m2": 0.983, "conductance_per_fOhm_m2": 0.5546, "perfect_crystal's_ballistic_conductance_per_fOhm_m2": {"lower grain": 1.23, "upper grain": 1.21}, "percent_of_channels_reflected": {"lower grain": 54.9, "upper grain": 54.2}, "percent_that_must_reflect_for_want_of_a_channel_at_the_same_wavevector_of_this_cell": {"lower grain": 3.0, "upper grain": 2.0}, "change_in_the_resistance_on_every_other_k_point_percent": -0.5}, "PBEsol": {"specific_resistance_fOhm_m2": 0.942, "conductance_per_fOhm_m2": 0.5761, "perfect_crystal's_ballistic_conductance_per_fOhm_m2": {"lower grain": 1.27, "upper grain": 1.25}, "percent_of_channels_reflected": {"lower grain": 54.6, "upper grain": 53.9}, "percent_that_must_reflect_for_want_of_a_channel_at_the_same_wavevector_of_this_cell": {"lower grain": 3.0, "upper grain": 2.0}, "change_in_the_resistance_on_every_other_k_point_percent": -0.1}, "LAK": {"specific_resistance_fOhm_m2": 1.04, "conductance_per_fOhm_m2": 0.528, "perfect_crystal's_ballistic_conductance_per_fOhm_m2": {"lower grain": 1.19, "upper grain": 1.16}, "percent_of_channels_reflected": {"lower grain": 55.5, "upper grain": 54.7}, "percent_that_must_reflect_for_want_of_a_channel_at_the_same_wavevector_of_this_cell": {"lower grain": 4.0, "upper grain": 2.0}, "change_in_the_resistance_on_every_other_k_point_percent": -1.1}}, "its_range_across_methods_as_percent_of_their_mean": 10.2, "resistivity_that_one_such_boundary_across_a_line_every_10_nm_would_add_uOhm_cm": {"r²SCAN": 9.83, "PBEsol": 9.42, "LAK": 10.4}, "the_clean_boundary": {"r²SCAN_energy_J_m2": 2.17, "specific_resistance_fOhm_m2": {"r²SCAN": 0.944, "PBEsol": 0.908, "LAK": 0.996}}, "added_resistance": {"fOhm_m2": {"r²SCAN": 0.039, "PBEsol": 0.033, "LAK": 0.047}, "as_percent_of_the_clean": {"r²SCAN": 4.1, "PBEsol": 3.7, "LAK": 4.7}, "agreement": "Every method has the resistance rise.", "fOhm_m2_on_every_other_k_point": {"r²SCAN": 0.035, "PBEsol": 0.031, "LAK": 0.04}}, "the_boundary": {"about": "In r²SCAN, against the perfect crystal with as many atoms. An atom is disturbed if its dozen or so nearest neighbours lie, as a root mean square, over 0.27 Å from their places on either side. Those counts, the distances and the holes are of the host's atoms alone. A guest's neighbours reach to 1.25 times its shortest bond to another element, allowing for the atoms' sizes.", "guests": [{"height_over_the_boundary's_plane_A": 2.1, "neighbours_A": [["Mo", 1.99], ["Mo", 2.01], ["Mo", 2.13], ["Mo", 2.19], ["Mo", 2.2], ["Mo", 2.22]], "Voronoi_volume_A3": 9.6, "Bader_charge_e": -1.55}], "the_guest_in_the_bulk": {"sort": "an added atom", "neighbours_A": [["Mo", 1.95], ["Mo", 1.95], ["Mo", 2.18], ["Mo", 2.18], ["Mo", 2.18], ["Mo", 2.18]], "Voronoi_volume_A3": 9.2, "Bader_charge_e": -1.56}, "farthest_that_a_host_atom_moved_A": 0.53, "with_the_guests": {"repeat's_area_A2": 126.3, "excess_volume_A3_per_A2": 0.25, "disturbed_atoms_per_nm2": 30.1, "thickness_of_their_layer_A": 5.4, "change_in_pairs_within_3.8_A_per_nm2": {"Mo–Mo": -9.5}, "shortest_distances_A": {"Mo–Mo": {"here": 2.4, "in_the_bulk": 2.73}}, "roomiest_hole's_distance_to_its_atoms_A": {"here": 2.3, "in_the_bulk": 1.76}}, "clean": {"repeat's_area_A2": 126.3, "excess_volume_A3_per_A2": 0.23, "disturbed_atoms_per_nm2": 28.5, "thickness_of_their_layer_A": 4.8, "change_in_pairs_within_3.8_A_per_nm2": {"Mo–Mo": -9.5}, "shortest_distances_A": {"Mo–Mo": {"here": 2.41, "in_the_bulk": 2.73}}, "roomiest_hole's_distance_to_its_atoms_A": {"here": 2.3, "in_the_bulk": 1.76}}}, "structure": {"repeat_in_the_plane_A": [[10.4499, 0.0, 0.0], [0.475, 12.0915, 0.0]], "lower_crystal": {"fills_the_heights_below_A": 0.0, "vectors_A": [[-1.9, -4.0305, 0.0], [5.225, 0.0, 0.0], [-2.85, -1.1196, 0.7426]], "atoms_A": [["Mo", 2.612, 8.621, -0.371]]}, "atoms_between_A": [["Mo", 8.324, 3.475, 0.324], ["Mo", 3.098, 3.473, 0.325], ["Mo", 6.887, 11.532, 0.381], ["Mo", 1.66, 11.53, 0.382], ["Mo", 10.203, 7.497, 0.407], ["Mo", 4.98, 7.498, 0.411], ["Mo", 0.25, 2.35, 1.077], ["Mo", 5.473, 2.351, 1.078], ["Mo", 2.128, 6.386, 1.132], ["Mo", 7.354, 6.388, 1.136], ["Mo", 9.259, 10.4, 1.166], ["Mo", 4.035, 10.401, 1.167], ["Mo", 7.84, 1.228, 1.816], ["Mo", 2.614, 1.229, 1.821], ["Mo", 4.5, 5.271, 1.827], ["Mo", 9.726, 5.27, 1.83], ["Mo", 6.396, 9.288, 1.91], ["Mo", 1.174, 9.284, 1.916], ["Mo", 6.882, 4.155, 2.523], ["Mo", 1.656, 4.155, 2.532], ["Mo", 10.219, 0.105, 2.6], ["Mo", 4.99, 0.11, 2.599], ["Mo", 8.76, 8.17, 2.654], ["Mo", 3.539, 8.17, 2.655], ["Mo", 9.283, 3.035, 3.264], ["Mo", 4.05, 3.04, 3.269], ["Mo", 7.835, 11.072, 3.359], ["Mo", 2.608, 11.071, 3.365], ["Mo", 0.67, 7.052, 3.378], ["Mo", 5.9, 7.059, 3.388], ["Mo", 6.478, 1.905, 4.015], ["Mo", 1.255, 1.904, 4.021], ["Mo", 3.049, 5.967, 4.084], ["Mo", 8.266, 5.966, 4.099], ["Mo", 4.98, 9.929, 4.167], ["Mo", 10.214, 9.927, 4.169], ["Mo", 5.4, 4.828, 4.754], ["Mo", 8.822, 0.806, 4.756], ["Mo", 10.62, 4.826, 4.757], ["Mo", 3.595, 0.809, 4.768], ["Mo", 7.293, 8.798, 4.925], ["Mo", 2.064, 8.775, 4.941], ["Mo", 7.862, 3.824, 5.393], ["Mo", 2.647, 3.87, 5.413], ["Mo", 6.473, 11.791, 5.533], ["Mo", 1.24, 11.768, 5.547], ["Mo", 9.627, 7.646, 5.685], ["Mo", 4.418, 7.634, 5.709], ["Mo", 5.187, 2.584, 6.112], ["Mo", 10.424, 2.563, 6.121], ["Mo", 3.456, 10.502, 6.267], ["Mo", 8.695, 10.546, 6.27], ["Mo", 1.374, 6.34, 6.393], ["Mo", 6.583, 6.305, 6.428], ["Mo", 7.841, 2.128, 7.113], ["Mo", 2.672, 2.194, 7.131], ["Mo", 6.073, 9.76, 7.336], ["Mo", 0.831, 9.705, 7.38], ["Mo", 9.061, 5.067, 7.438], ["Mo", 4.382, 0.165, 7.539], ["Mo", 9.62, 0.2, 7.548], ["Mo", 4.006, 5.157, 7.572], ["Mo", 7.9, 7.861, 7.769], ["Mo", 2.779, 7.795, 7.781], ["Mo", 10.499, 2.992, 8.501], ["Mo", 5.292, 2.929, 8.508], ["Mo", 1.511, 0.522, 8.555], ["Mo", 6.72, 0.434, 8.578], ["Mo", 10.194, 7.503, 8.665], ["Mo", 5.006, 7.961, 8.921], ["Mo", 8.723, 10.255, 8.938], ["Mo", 3.455, 10.36, 8.939], ["Mo", 6.384, 5.655, 9.131], ["Mo", 1.258, 5.569, 9.15], ["C", 10.559, 9.297, 9.439], ["Mo", 7.716, 3.399, 9.522], ["Mo", 2.532, 3.384, 9.551], ["Mo", 9.09, 1.124, 9.886], ["Mo", 3.9, 1.092, 9.903], ["Mo", 5.853, 10.809, 10.049], ["Mo", 0.705, 11.087, 10.125], ["Mo", 2.005, 8.543, 10.226], ["Mo", 7.234, 8.501, 10.277], ["Mo", 8.702, 6.191, 10.414], ["Mo", 3.527, 6.238, 10.42], ["Mo", 4.886, 3.965, 10.786], ["Mo", 10.102, 3.945, 10.805], ["Mo", 6.292, 1.587, 11.073], ["Mo", 1.089, 1.646, 11.095], ["Mo", 8.204, 11.372, 11.321], ["Mo", 3.015, 11.386, 11.34], ["Mo", 9.678, 9.021, 11.437], ["Mo", 4.435, 9.043, 11.519], ["Mo", 0.64, 6.725, 11.688], ["Mo", 5.853, 6.756, 11.716], ["Mo", 7.254, 4.455, 11.991], ["Mo", 2.049, 4.463, 12.0], ["Mo", 8.672, 2.151, 12.286], ["Mo", 3.464, 2.15, 12.293], ["Mo", 5.37, 11.888, 12.541], ["Mo", 10.576, 11.912, 12.565], ["Mo", 1.575, 9.588, 12.756], ["Mo", 6.811, 9.572, 12.757], ["Mo", 2.995, 7.281, 12.951], ["Mo", 8.226, 7.263, 12.966], ["Mo", 4.419, 4.995, 13.228], ["Mo", 9.638, 4.989, 13.233], ["Mo", 5.832, 2.668, 13.5], ["Mo", 0.607, 2.673, 13.512], ["Mo", 7.259, 0.335, 13.768], ["Mo", 2.044, 0.346, 13.772], ["Mo", 9.172, 10.091, 13.998], ["Mo", 3.953, 10.096, 14.006], ["Mo", 10.597, 7.803, 14.211], ["Mo", 5.374, 7.795, 14.242], ["Mo", 1.565, 5.512, 14.46], ["Mo", 6.791, 5.505, 14.472], ["Mo", 8.206, 3.195, 14.73], ["Mo", 2.986, 3.2, 14.73], ["Mo", 4.417, 0.864, 14.989], ["Mo", 9.638, 0.865, 14.995], ["Mo", 6.328, 10.624, 15.237], ["Mo", 1.1, 10.625, 15.241], ["Mo", 7.747, 8.318, 15.482], ["Mo", 2.519, 8.32, 15.483]], "upper_crystal": {"fills_the_heights_above_A": 15.601, "vectors_A": [[-5.225, 0.0, 0.0], [-0.475, -12.0915, 0.0], [1.425, -2.3138, 0.2475]], "atoms_A": [["Mo", 2.518, 8.331, 15.478]]}}, "run_times": ["relaxations of the guest in the boundary's holes, on the learned potential PET-MAD (250 atoms): 528 s on 32 vCPUs (AMD EPYC).", "r²SCAN relaxation of the boundary with its guest, in our DFT code (250 atoms): 17 s on one H200.", "r²SCAN single points of the grains' perfect crystals, in our DFT code, 2 runs (1 atoms): 8 to 16 s each on one H200.", "r²SCAN relaxation of the clean boundary, in our DFT code (248 atoms): 13 s on one H200.", "relaxations of the guest in the perfect crystal's holes, on the learned potential PET-MAD (145 atoms): 44 s on 32 vCPUs (AMD EPYC).", "r²SCAN relaxation of the guest in the perfect crystal, in our DFT code, 2 runs (144 to 145 atoms): 14 to 24 s each on one H200.", "r²SCAN single point of the perfect supercell, in our DFT code, 2 runs (144 atoms): 8 to 79 s each on one H200.", "r²SCAN single point of the guest in the perfect crystal, in our DFT code (145 atoms): 89 s on one H200.", "PBEsol relaxation of the bulk, in our DFT code (1 atoms): 7 s on 16 vCPUs (AMD EPYC).", "PBEsol single point of the guest in the perfect crystal, in our DFT code (145 atoms): 55 s on one H200.", "PBEsol single point of the perfect supercell, in our DFT code (144 atoms): 38 s on one H200.", "RPBE relaxation of the bulk, in our DFT code (1 atoms): 9 s on 16 vCPUs (AMD EPYC).", "RPBE single point of the guest in the perfect crystal, in our DFT code (145 atoms): 60 s on one H100.", "RPBE single point of the perfect supercell, in our DFT code (144 atoms): 38 s on one H200.", "r²SCAN single point of the bicrystal with its guests, in our DFT code (250 atoms): 190 s on one H200.", "PBEsol single point of the bicrystal with its guests, in our DFT code (250 atoms): 103 s on one H200.", "PBEsol single points of the grains' perfect crystals, in our DFT code (1 atoms): 12 s on one H200.", "RPBE single point of the bicrystal with its guests, in our DFT code (250 atoms): 103 s on one H100.", "RPBE single points of the grains' perfect crystals, in our DFT code (1 atoms): 26 s on one H200.", "r²SCAN single point of the bicrystal, in our DFT code (248 atoms): 186 s on one H200.", "PBEsol single point of the bicrystal, in our DFT code (248 atoms): 91 s on one H200.", "RPBE single point of the bicrystal, in our DFT code (248 atoms): 102 s on one H200.", "r²SCAN transmission in our DFT code, 2 runs (366 to 367 atoms): 341 to 351 s each on one H200.", "PBEsol transmission in our DFT code, 2 runs (366 to 367 atoms): 318 to 330 s each on one H200.", "LAK transmission in our DFT code, 2 runs (366 to 367 atoms): 390 to 398 s each on one H200.", "r²SCAN relaxation of the boundary with its guests taken out again, in our DFT code (248 atoms): 21 s on one H200."]}